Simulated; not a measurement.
{"formula": "Mg2Ir3Si", "space_group": "R-3m", "property": "orbital make-up of the electronic states", "method": {"name": "r²SCAN, with Löwdin's projections of the states", "program": "our DFT code", "known_error": "In our tests on 61 crystals, our DFT code and VASP agreed within 0.05 eV on a centre and 1 point on a share nine times in ten, but another choice of orbitals often changes a share by 10 to 60% of itself, and typically moves a centre by 0.1 eV, or by 0.3 for an early metal's d and 0.7 for a metal's p."}, "notes": ["Our DFT code projects the states on free atoms' orbitals, made orthogonal by Löwdin's method, and our own script averages over energy, so counts and shares are approximate.", "A shell's centre is the mean energy of the middle 80% of its filled states, over all its element's atoms, and its marks are the means around their 10% and 90% points. Its count includes its share of the bonds, so a formally empty shell has one too.", "Energies are from the Fermi level, and states are counted down to −12 eV, or −17 for Si 3p. A shell may have gaps between its marks, so its centre is a mean and needn't be a level. Weight in a distant band can pull a mark far out, and the centre too.", "Densities of states are of both spins, and are converged to about 5%, except beside narrow peaks and in dips. Those at the Fermi level are averaged over about 0.1 eV, so beside a steep edge they take in its tail.", "The rest of the states lies in shells that aren't named, such as most elements' outer s, or in no orbital, as between the atoms. Most metals' empty p shells aren't projected on, so their neighbours' counts and shares take in part of that weight.", "These states are calculated without spin–orbit coupling, which would split Ir 5d."], "structure": {"cell": {"a": 5.358, "c": 11.208}, "sites": [["Mg", "6c", 0, 0, 0.3751], ["Ir", "9d", 0.5, 0, 0.5], ["Si", "3a", 0, 0, 0]], "relaxed_in": "r²SCAN", "starting_structure": "a calculated one from the Alexandria database"}, "values": {"filled_shells": {"Ir 5d": {"electrons_per_atom": 8.3, "centre_eV": -2.86, "lower_mark_eV": -5.5, "upper_mark_eV": -0.6}, "Si 3p": {"electrons_per_atom": 2.9, "centre_eV": -4.79, "lower_mark_eV": -7.1, "upper_mark_eV": -1.6}}, "states_at_the_fermi_level_per_eV_per_atom": 0.74, "mean_states_per_eV_per_atom_in_ranges_from_the_fermi_level": {"−1.5 to 0 eV": 0.82, "−0.3 to 0 eV": 0.86, "0 to 0.3 eV": 0.51, "0 to 1.5 eV": 0.33}, "shares_at_the_fermi_level_percent": {"Ir 5d": 72, "Si 3p": 6, "the rest": 22}, "states_at_the_fermi_level_per_eV_per_atom_of_its_element": {"Ir 5d": 1.06, "Si 3p": 0.27}}, "ground_state": {"method": "r²SCAN", "program": "our DFT code", "energy_above_hull_meV_per_atom": 85, "magnetic_order": "none"}, "notes_on_the_results": {"notes": ["Within 1.5 eV of the Fermi level the density of states, per eV and atom and averaged over about 0.1 eV, is highest (1.05) at −0.55 eV. Within 1.5 eV of the Fermi level it is lowest (0.16) at +1.35 eV.", "The remaining notes are on the crystal's structure and ground state.", "The crystal lies 85 meV per atom above another structure of this formula, one built by analogy with a form of Mg₂Ir₃Sn, in space group Cmmm."]}, "run_times": {"this_property": ["Our DFT code, r²SCAN single point with density of states (6 atoms, 8×8×8 k-mesh, 15×15×15 k-mesh for the density of states): 30 s on 4 vCPUs (AMD EPYC)."]}}